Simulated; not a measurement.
{"formula": "Ge(BF4)2", "space_group": "C2", "property": "lattice thermal conductivity", "of": {"temperature_K": 300}, "method": {"name": "the phonons' Boltzmann equation with three-phonon, four-phonon and isotope scattering, and wave-like tunnelling between branches, on forces from r²SCAN+rVV10", "program": "The DFT code, phono3py 4.13 and FourPhonon 1.3, with our own scripts for the force constants", "known_error": "In our tests near 300 K, some in PBEsol, crystals that were too anharmonic for this method or had imaginary modes came out at 0.3 to 4 times the measured value."}, "notes": ["The crystal is taken as perfectly ordered, and any mixing of its elements on one kind of site, as in a solid solution, would usually lower the conductivity, and greatly if their masses differ widely.", "An element's sites are numbered in the order in which the structure lists them.", "Wavevectors q are in the reciprocal axes of the conventional cell.", "The remaining notes are on the crystal's structure and ground state.", "The gap of a halide in r²SCAN+rVV10 is typically 25 to 35% too narrow, by our tests."], "caution": "Some of these results are doubtful; see the notes after them.", "values": {"conductivity_W_per_m_K": null}, "structure": {"cell": {"a": 9.132, "b": 5.015, "c": 6.019, "beta": 112.21}, "sites": [["Ge", "2a", 0, 0, 0], ["B", "4c", 0.1973, 0.8234, 0.6903], ["F", "4c", 0.1269, 0.3123, 0.1818], ["F", "4c", 0.1367, 0.603, 0.7552], ["F", "4c", 0.1498, 0.0577, 0.7763], ["F", "4c", 0.1666, 0.8443, 0.4509]], "relaxed_in": "r²SCAN+rVV10", "starting_structure": "a guess, made by putting other elements into another crystal's structure, and relaxing or resizing it with learned potentials"}, "ground_state": {"method": "r²SCAN+rVV10", "program": "dft", "energy_above_hull_meV_per_atom": 1, "magnetic_order": "none"}, "notes_on_the_results": {"notes": ["The conductivity isn't settled, since the calculation gives its phonons a mean width of 9.1% of their frequencies, which is too wide for the method, whose limit is 8%. That width may be the method's error, since the crystal has stiff bonds, with phonons up to 1293 cm⁻¹, and where such bonds swing, as in a molecular ion, this method can overstate four-phonon scattering. Without four-phonon scattering, whose calculated rates are unsure once they are so high, the mean width would be 4.8%. The fitted force constants give no imaginary phonon.", "Much of the heat would pass by tunnelling between modes, which this method overestimates in a crystal of weakly bound layers, chains or molecules. The solution itself came to 0.94 W/(m K), as a mean over directions. That and the figures below may be far off, and count as no values. In our tests, crystals that were too anharmonic mostly came out at 0.4 to 0.9 times their measured conductivities, but CuI at 4 times. The force constants were fitted to the forces in 142 randomly displaced supercells, with Born charges found by perturbation theory with r²SCAN.", "By direction, the solution came to 1.14 W/(m K) along a, 0.75 along b and 0.90 along c, and its principal values are 0.75, 0.90 and 1.19. The lowest lies along b. The lowest isn't settled, since much of it is tunnelling between modes, which this method overestimates across weakly bound layers or chains.", "The heat capacity is 2.51 MJ/(m³ K). In displacements as large as classical thermal motion's, the cubic forces are 15% of the harmonic ones. The strongest bonds set that figure, which says little of a loosely held atom. Over all the modes, most of which carry little heat, the phonons' widths are on average 9.1% of their frequencies, and would be 4.8% without four-phonon scattering. Four-phonon collisions make 30% of the scattering of those that carry the heat.", "Half of the heat is carried by phonons below 41 cm⁻¹, and nine tenths below 238, in a spectrum that reaches 1293 and whose widest gap runs from 550 to 679. Half is carried by free paths of over 3.8 nm, in modes that hold 0.91% of the heat capacity. Half is carried by phonons that are faster than 2.1 km/s, and half by those that live longer than 1.7 ps. These medians follow whichever modes still carry the heat, so more scattering can raise them.", "By frequency, in steps of 100 cm⁻¹ from zero, the shares of the heat are 79, 9, 3, 2, 0 and 2%, with 5% above 600. By branch, counted from the lowest at each wavevector, the first 6 carry 28, 24, 23, 2, 1 and 1%, and the other 27 together 20%.", "These are the 8 modes with the largest shares of the heat on this mesh of 810 wavevectors, each with its number of equivalent wavevectors, its frequency, speed and lifetime, and their joint share: branch 1 at q = (0, 0, 1/9), ×2, 4 cm⁻¹, 4.2 km/s, 12 ps, 5.6%; branch 3 at q = (1/5, 1/9, 0), ×4, 41 cm⁻¹, 4.1 km/s, 3.5 ps, 3.0%; branch 3 at q = (1/5, 0, 0), ×2, 37 cm⁻¹, 4.6 km/s, 4.7 ps, 2.9%; branch 3 at q = (0, 1/9, 0), ×2, 28 cm⁻¹, 3.6 km/s, 6.4 ps, 2.5%; branch 3 at q = (0, 0, 1/9), ×2, 25 cm⁻¹, 3.9 km/s, 5.7 ps, 2.2%; branch 2 at q = (0, 0, 1/9), ×2, 19 cm⁻¹, 3.3 km/s, 6.8 ps, 1.9%; branch 2 at q = (1/5, 0, 0), ×2, 17 cm⁻¹, 3.1 km/s, 6.6 ps, 1.8%; branch 2 at q = (0, 1/9, 1/9), ×4, 24 cm⁻¹, 2.6 km/s, 5.3 ps, 1.8%. The modes nearest Γ also stand for the longer waves that the mesh misses, so their shares, and those of the lowest frequencies, depend on the mesh. The four-phonon rates are sampled at random, so the lifetime and share of a mode that is scattered mostly that way can be far off.", "It would be 29% higher without four-phonon scattering, the same with one isotope of each element, and the same by relaxation times, which treat every collision as resisting the flow. Tunnelling between modes gives 46% of it, or 0.43 W/(m K), which is left out of the shares of the heat above. Our own correction for the longest sound waves, which phono3py's mesh samples poorly, gives 8% of the conductivity. In grains of 100 nm, whose walls scatter every phonon, it is 0.90 W/(m K), or 96% as much. That includes 0.43 W/(m K) of tunnelling, which was calculated again with the walls' scattering added to the modes' widths. Of the heat in those grains, tunnelling aside, half is carried below 43 cm⁻¹ and nine tenths below 336, and the lowest three branches carry 73%. Tunnelling isn't calculated again for the mean values without four-phonon scattering and with one isotope of each element, but is held at 0.43 W/(m K).", "By the fitted force constants, the lowest optical mode at Γ is 73 cm⁻¹, with 81% of its kinetic energy on F (35% on F4 and 23% on F2) and 18% on Ge; and the lowest mode of the waves that double the cell, at q = (0, 0, 1/2), is 40 cm⁻¹, moving the atoms mostly along b, with 54% of its kinetic energy on F (19% on F2 and 18% on F1) and 42% on Ge. Under 40 cm⁻¹ the fit can be off by tens of cm⁻¹, and can hide a weak instability. A mode can be low because its atoms are heavy, so these shares needn't show which atom is held most loosely.", "At 300 K its phonons are strongly damped. Heat then also shifts their frequencies, which is left out, and can change the value by a third or more. The widths and the four-phonon share may be too high, and the conductivity too low, since the crystal has stiff bonds, with phonons up to 1293 cm⁻¹, and where such bonds swing, as in a molecular ion, this method can overstate four-phonon scattering.", "A separate calculation of its harmonic spectrum, by frozen waves, found no imaginary mode at its own wavevectors."]}, "run_times": {"this_property": ["Drawing of randomly displaced supercells: 2 s on 4 vCPUs (Intel Xeon).", "r²SCAN+rVV10 single point, 82 runs: from 8 s (33 atoms, 2×2×2 k-mesh) to 18 s (44 atoms, 2×2×2 k-mesh) on 4 vCPUs (AMD EPYC), summing to 17 min.", "r²SCAN+rVV10 single point, 64 runs: from 6 s (55 atoms, 6 k-points) to 13 s (55 atoms, 12 k-points) on 16 vCPUs (AMD EPYC), summing to 8.9 min.", "r²SCAN DFPT permittivity and Born charges with their ground state (11 atoms, 72 k-points, further k-points of its own for the field's response): 10 s on 16 vCPUs (AMD EPYC).", "phono3py and FourPhonon, phonon Boltzmann transport with three-phonon scattering and randomly sampled four-phonon processes, after a fit of force constants to given forces (11 atoms, 810 three-phonon q-points): 9.4 min on 16 vCPUs (AMD EPYC).", "Together these used 6.1 vCPU-hours."]}}